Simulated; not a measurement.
{"material": "amorphous SiO₂/largely crystalline HfO₂ with an oxide layer of 75% Ra and 25% Y", "family": "dipole layers between amorphous silica and largely crystalline hafnia", "design": {"dopant": "Ra", "codopant": "Y", "share": 25}, "added_cations_1e14_per_cm2": {"Ra": 5.44, "Y": 1.81}, "method": "Learned potentials made this structure. NEP89 quenched the two films, and PET-MAD relaxed them, and then, with every mass set to 25 u, melted the middle of the stack at 5000 K, held it at 3200 K for 4.5 ps, cooled it to 1400 K in 9 ps and then to 100 K, and relaxed it. r²SCAN at 500 eV (PAW, Γ point, dipole correction) then relaxed it for up to 12 steps, towards 0.12 eV/Å. Atoms tagged 0 stayed where the potentials put them, and those tagged 2 moved as one body. The undoped stacks' and crystalline oxides' values were calculated beforehand in the DFT code, with the same PAW files. A threshold shift is the vacuum step of a blank, which is the same stack with a layer of HfO₂, less this stack's.", "check_against_measurements": "This method missed its check: for six elements, differences between mean shifts were 0.32 V off, where 0.25 was allowed and predicting no change gives 0.44. That supports a large change's direction, and not its size. The other quantities are unchecked. No measured shift was compared for Ra. Measured with Y alone, in other stacks: −0.14 V for 0.1 nm of its oxide, and −0.22 V for 0.7 nm (Zheng et al., IEEE Transactions on Electron Devices, 2022).", "limits": "There is no silicon channel, gate metal or fixed charge, and the layer was put at the interface by hand. The potentials have no explicit long-range electrostatics. PET-MAD's energies favour large dipoles more than r²SCAN's do, so it probably exaggerates differences between layers. The slab's free faces can set its gap. The melt's height is fixed by an assumed volume for each oxide, which the added thickness mostly repeats.", "note": "This is one small glass. Its step scatters from glass to glass by 0.6 to 1.2 V, depending on the layer, so only the mean of many is a prediction. A state's shares are as the DFT code divides it among the atoms, and another division would give other shares.", "zero_of_the_shifts": "The blank only adds HfO₂ to HfO₂, which should shift nothing, yet its vacuum step lies 0.26 ± 0.05 V from that of the stack with no layer, for an unknown cause. So the zero of these shifts is unsure by about that much, and those from the blank were mostly more negative than the measured ones.", "threshold_shift_of_all_cells_V": {"mean": -0.952, "standard_error": 0.089, "cells": 128, "mean_from_the_stack_with_no_layer": -0.687}, "r2SCAN": {"vacuum_step_hafnia_less_silica_eV": -0.773, "slab_gap_eV": 3.801, "highest_filled_state_shares": {"O": 0.95, "Si": 0.0, "Hf": 0.04, "Ra": 0.0, "Y": 0.0}, "lowest_empty_state_shares": {"O": 0.57, "Si": 0.03, "Hf": 0.05, "Ra": 0.31, "Y": 0.04}, "threshold_shift_V": -0.023, "largest_force_left_eV_per_angstrom": 0.114, "dopants": {"Ra": {"effective_coordination_number": 7.28, "oxygen_bond_angstrom": 2.9, "share_of_its_oxygens_on_Si": 0.4, "share_of_its_oxygens_on_Hf": 0.66}, "Y": {"effective_coordination_number": 4.87, "oxygen_bond_angstrom": 2.224, "share_of_its_oxygens_on_Si": 0.3, "share_of_its_oxygens_on_Hf": 0.7}}, "Si_O_Si_bridges": 45, "oxygens_on_one_Si": 7, "O_O_bonds": 0}, "structure_from_the_learned_potentials": {"cell_angstrom": [10.5, 10.5, 30.0], "elements": "O Si O O Si O O O Si O O O Si Si O O Si O O Si Si Si O O O O O O O Si Si O O Si O Si Si O Si O O O O O O O Si O O Si O Si O Si O Si O O O Si O O O Si O O Si Si O O O O O O Hf O O Hf O Hf O Hf O O Hf O O O O O O Hf O O Hf Hf O O Hf O Hf O O O O O O Hf Hf Hf O Hf O Hf Hf O Hf O O O O Hf O O O Hf Hf O O Hf O O O Hf O O Hf O O O Hf O O O Ra O O Ra O O O Ra O O Ra O O Y Ra Ra Y", "tags": "11101001111001111000000001101101110011010000100011111010011010010000101122212222121121212211212111112211211111222112112211221221122212111222122111111111111111111", "positions_angstrom": [[0.837, 1.314, 13.417], [4.001, 1.656, 13.698], [5.969, 6.15, 9.328], [5.727, 4.44, 7.53], [1.634, 10.366, 13.408], [9.86, 3.636, 6.13], [4.069, 10.345, 7.869], [6.113, 4.108, 14.722], [1.315, 2.872, 13.71], [6.932, 3.874, 9.931], [3.244, 0.216, 13.52], [3.89, 1.062, 5.526], [5.192, 7.603, 6.314], [5.833, 8.342, 11.332], [0.886, 4.715, 9.992], [3.159, 5.91, 9.478], [1.54, 6.104, 9.509], [2.062, 2.992, 5.879], [9.553, 6.292, 6.288], [6.739, 4.906, 8.688], [4.602, 10.347, 6.323], [10.162, 10.208, 6.756], [0.714, 2.523, 8.066], [4.682, 3.587, 5.442], [3.867, 2.398, 7.785], [4.853, 1.861, 12.331], [2.934, 2.855, 13.964], [0.279, 1.008, 5.959], [8.808, 2.124, 9.214], [8.467, 8.639, 9.598], [3.622, 2.554, 6.165], [9.637, 9.197, 10.613], [5.631, 9.961, 11.583], [5.667, 2.999, 15.817], [6.201, 0.14, 6.491], [4.479, 6.776, 9.158], [0.313, 8.389, 11.454], [0.559, 1.996, 10.489], [4.22, 1.172, 8.811], [3.519, 0.849, 10.272], [7.399, 4.626, 5.554], [4.439, 8.884, 5.616], [8.222, 4.952, 8.001], [5.248, 6.187, 5.52], [5.686, 1.359, 9.589], [1.017, 6.368, 7.996], [5.783, 4.693, 5.937], [9.318, 7.638, 8.624], [1.185, 3.746, 12.333], [0.356, 3.562, 10.971], [1.34, 9.539, 12.028], [5.029, 0.882, 11.037], [0.3, 3.584, 14.706], [8.778, 4.847, 6.454], [7.344, 8.126, 10.688], [7.301, 9.563, 6.994], [8.658, 9.953, 6.215], [2.01, 4.307, 16.734], [1.15, 7.336, 10.516], [10.303, 7.266, 7.38], [7.565, 1.811, 11.622], [10.142, 0.188, 8.31], [4.367, 7.405, 7.685], [8.034, 2.806, 10.472], [7.586, 9.566, 8.596], [0.325, 8.695, 6.726], [10.347, 1.604, 9.078], [0.586, 2.57, 6.451], [9.249, 3.746, 11.222], [6.732, 8.081, 6.591], [10.12, 7.659, 12.711], [4.611, 7.891, 10.365], [8.697, 9.452, 22.544], [5.198, 6.729, 22.743], [1.699, 8.203, 24.129], [5.965, 0.441, 18.383], [3.44, 1.807, 24.552], [10.445, 0.366, 23.022], [5.191, 4.199, 22.546], [10.445, 5.615, 23.029], [2.448, 0.972, 16.067], [5.2, 8.202, 24.133], [2.972, 3.579, 19.196], [4.062, 6.347, 15.651], [6.946, 0.365, 23.03], [4.534, 8.598, 19.611], [6.944, 1.804, 24.558], [7.552, 6.945, 15.689], [10.448, 9.498, 24.496], [1.696, 6.728, 22.741], [9.95, 8.027, 20.212], [8.726, 6.265, 20.136], [1.694, 1.479, 22.737], [0.635, 2.848, 20.381], [8.692, 2.951, 24.133], [1.639, 0.848, 19.789], [3.35, 0.577, 20.965], [10.171, 8.245, 16.671], [9.212, 2.698, 20.701], [7.445, 7.874, 19.305], [1.692, 2.951, 24.13], [6.951, 9.498, 24.506], [6.813, 5.856, 20.906], [8.416, 1.714, 19.19], [3.447, 7.059, 24.552], [4.914, 5.898, 18.595], [3.491, 0.955, 18.612], [5.133, 6.838, 20.282], [3.229, 5.721, 17.409], [8.207, 8.0, 17.303], [10.444, 1.804, 24.554], [3.446, 5.616, 23.027], [8.697, 6.729, 22.742], [2.76, 2.445, 17.337], [1.798, 4.623, 20.42], [8.695, 1.482, 22.74], [0.679, 7.713, 18.436], [10.446, 5.463, 20.951], [3.45, 9.501, 24.504], [10.449, 7.056, 24.557], [0.948, 1.763, 18.084], [8.735, 9.644, 20.282], [5.203, 9.449, 22.547], [5.196, 1.478, 22.744], [8.479, 4.236, 19.693], [8.699, 8.202, 24.13], [6.945, 5.614, 23.031], [3.56, 5.703, 20.934], [7.224, 9.551, 16.356], [3.445, 0.365, 23.027], [6.935, 4.247, 24.507], [1.702, 9.45, 22.543], [9.401, 6.405, 18.213], [5.192, 2.953, 24.132], [6.93, 0.082, 20.897], [10.24, 0.45, 20.836], [5.028, 10.408, 20.054], [8.686, 4.201, 22.549], [6.95, 7.055, 24.558], [1.692, 4.2, 22.547], [7.747, 0.755, 17.427], [10.438, 4.247, 24.503], [3.441, 4.25, 24.504], [5.077, 1.688, 14.942], [5.595, 3.386, 19.738], [1.671, 6.002, 18.952], [5.931, 7.64, 12.808], [1.249, 6.749, 14.603], [9.244, 1.103, 16.05], [1.312, 9.639, 18.736], [2.271, 7.51, 17.102], [9.815, 3.86, 17.217], [1.127, 9.472, 14.64], [7.015, 2.52, 16.57], [8.184, 9.115, 13.7], [4.585, 3.455, 16.922], [8.984, 9.811, 18.291], [0.515, 0.003, 16.621], [8.356, 2.73, 13.837], [4.233, 9.538, 16.667], [5.853, 6.248, 14.589]]}, "structure_after_r2SCAN": {"cell_angstrom": [10.5, 10.5, 30.0], "elements": "O Si O O Si O O O Si O O O Si Si O O Si O O Si Si Si O O O O O O O Si Si O O Si O Si Si O Si O O O O O O O Si O O Si O Si O Si O Si O O O Si O O O Si O O Si Si O O O O O O Hf O O Hf O Hf O Hf O O Hf O O O O O O Hf O O Hf Hf O O Hf O Hf O O O O O O Hf Hf Hf O Hf O Hf Hf O Hf O O O O Hf O O O Hf Hf O O Hf O O O Hf O O Hf O O O Hf O O O Ra O O Ra O O O Ra O O Ra O O Y Ra Ra Y", "tags": "11101001111001111000000001101101110011010000100011111010011010010000101122212222121121212211212111112211211111222112112211221221122212111222122111111111111111111", "positions_angstrom": [[0.792, 1.226, 13.232], [3.965, 1.674, 13.57], [5.964, 6.143, 9.321], [5.727, 4.44, 7.53], [1.645, 10.319, 13.312], [9.86, 3.636, 6.13], [4.069, 10.345, 7.869], [5.91, 4.171, 14.551], [1.194, 2.762, 13.664], [6.89, 3.878, 9.913], [3.246, 0.209, 13.437], [3.89, 1.062, 5.526], [5.192, 7.603, 6.314], [5.842, 8.403, 11.292], [0.775, 4.722, 10.015], [3.145, 5.902, 9.482], [1.517, 6.08, 9.513], [2.062, 2.992, 5.879], [9.553, 6.292, 6.288], [6.739, 4.906, 8.688], [4.602, 10.347, 6.323], [10.162, 10.208, 6.756], [0.714, 2.523, 8.066], [4.682, 3.587, 5.442], [3.867, 2.398, 7.785], [4.946, 1.93, 12.32], [2.836, 2.836, 13.792], [0.279, 1.008, 5.959], [8.792, 2.103, 9.152], [8.459, 8.63, 9.602], [3.622, 2.554, 6.165], [9.632, 9.218, 10.592], [5.774, 10.021, 11.489], [5.48, 3.092, 15.682], [6.201, 0.14, 6.491], [4.479, 6.776, 9.158], [0.29, 8.367, 11.419], [0.528, 2.005, 10.486], [4.22, 1.172, 8.811], [3.728, 0.968, 10.336], [7.399, 4.626, 5.554], [4.439, 8.884, 5.616], [8.222, 4.952, 8.001], [5.248, 6.187, 5.52], [5.784, 1.378, 9.351], [1.017, 6.368, 7.996], [5.783, 4.693, 5.937], [9.318, 7.638, 8.624], [0.986, 3.786, 12.385], [0.248, 3.551, 10.99], [1.382, 9.461, 11.954], [5.433, 1.062, 10.972], [0.12, 3.289, 14.711], [8.778, 4.847, 6.454], [7.345, 8.073, 10.658], [7.301, 9.563, 6.994], [8.658, 9.953, 6.215], [1.759, 4.533, 16.463], [1.125, 7.321, 10.476], [10.303, 7.266, 7.38], [7.197, 1.699, 11.355], [10.142, 0.188, 8.31], [4.367, 7.405, 7.685], [7.929, 2.734, 10.358], [7.586, 9.566, 8.596], [0.325, 8.695, 6.726], [10.347, 1.604, 9.078], [0.586, 2.57, 6.451], [9.111, 3.553, 11.249], [6.732, 8.081, 6.591], [10.086, 7.615, 12.638], [4.619, 7.921, 10.326], [8.415, 9.559, 22.385], [4.915, 6.837, 22.584], [1.416, 8.311, 23.97], [5.642, 0.718, 18.226], [3.157, 1.915, 24.394], [10.162, 0.474, 22.864], [4.908, 4.307, 22.388], [10.162, 5.723, 22.871], [2.201, 1.163, 15.859], [4.917, 8.31, 23.975], [2.719, 3.972, 18.865], [3.852, 6.498, 15.605], [6.663, 0.473, 22.871], [4.313, 8.779, 19.422], [6.661, 1.912, 24.399], [7.291, 6.991, 15.634], [10.165, 9.606, 24.337], [1.413, 6.836, 22.582], [9.67, 8.154, 20.062], [8.457, 6.366, 20.021], [1.412, 1.587, 22.578], [0.405, 2.99, 20.148], [8.409, 3.059, 23.975], [1.343, 0.984, 19.565], [3.006, 0.613, 20.799], [9.783, 8.417, 16.497], [8.976, 2.797, 20.501], [7.119, 7.986, 19.28], [1.41, 3.058, 23.972], [6.668, 9.606, 24.348], [6.543, 5.946, 20.769], [8.18, 1.861, 18.982], [3.165, 7.166, 24.394], [4.695, 6.078, 18.463], [3.16, 1.268, 18.508], [4.912, 7.013, 20.134], [2.931, 5.854, 17.37], [7.846, 8.091, 17.231], [10.162, 1.912, 24.395], [3.163, 5.723, 22.869], [8.414, 6.837, 22.583], [2.456, 2.644, 17.111], [1.544, 4.811, 20.246], [8.412, 1.59, 22.582], [0.346, 7.881, 18.221], [10.178, 5.579, 20.815], [3.167, 9.609, 24.346], [10.166, 7.164, 24.398], [0.649, 1.915, 17.836], [8.44, 9.743, 20.161], [4.92, 9.557, 22.389], [4.913, 1.586, 22.585], [8.234, 4.359, 19.536], [8.416, 8.31, 23.972], [6.662, 5.722, 22.872], [3.278, 5.887, 20.776], [6.764, 9.582, 16.342], [3.162, 0.473, 22.868], [6.653, 4.355, 24.349], [1.419, 9.558, 22.385], [9.079, 6.547, 18.095], [4.909, 3.061, 23.974], [6.636, 0.223, 20.739], [9.948, 0.596, 20.677], [4.729, 10.596, 19.87], [8.404, 4.309, 22.391], [6.667, 7.163, 24.4], [1.41, 4.308, 22.388], [7.425, 0.822, 17.263], [10.155, 4.355, 24.345], [3.158, 4.358, 24.346], [4.968, 1.709, 14.888], [5.414, 3.554, 19.384], [1.303, 6.172, 18.812], [5.847, 7.703, 12.764], [1.239, 6.639, 14.465], [8.834, 0.901, 15.721], [0.997, 9.808, 18.496], [1.949, 7.626, 16.968], [9.516, 4.005, 17.118], [1.138, 9.46, 14.57], [6.858, 2.698, 16.456], [8.198, 9.043, 13.817], [4.353, 3.549, 16.73], [8.609, 9.912, 18.184], [0.275, 0.144, 16.372], [8.11, 2.617, 13.772], [3.887, 9.632, 16.467], [5.618, 6.311, 14.508]]}, "run_times": ["melt and quench of 2 cells with the learned potential PET-MAD, 64 runs (161 atoms): 4,298 to 8,013 s each on 4 vCPUs (AMD EPYC).", "r²SCAN relaxation, 128 runs (161 atoms): 317 to 2,439 s each on 16 vCPUs (AMD EPYC, Intel Xeon).", "HSE06 single point, 4 runs (161 atoms): 705 to 939 s each on 16 vCPUs (AMD EPYC, Intel Xeon)."]}